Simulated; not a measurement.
{"formula": "Sr3MnSb2O9", "space_group": "P-3m1", "property": "band gap", "method": {"name": "HSE06, without phonons or spin–orbit coupling", "program": "dft", "known_error": "In our tests on eight chalcogenides of divalent manganese, HSE06 missed the measured gap by 0.3 eV on average, and was about 1 eV too narrow in the one oxide."}, "notes": ["Those differ slightly, which adds to the error of any difference between the runs, and can by itself fail a check.", "Whether the gap is direct is judged in the zone of the magnetic cell, which is twice as large as the crystal's primitive cell and folds its bands.", "HSE06 can hold up moments and open a false gap in a compound that is really a metal, as many with one d electron or a mixed valence are.", "HSE06 with spin–orbit coupling isn't set up here for magnets.", "Spin–orbit coupling, which is left out, may change this gap.", "The remaining notes are on the crystal's structure and ground state.", "A non-collinear magnetic order, of which none was calculated, may be lower.", "r²SCAN+U can choose the wrong magnetic order, or give one to a crystal that really has none."], "caution": "The crystal's structure or ground state is in some doubt; see the notes after the results.", "values": {"band_gap_eV": 0.6, "gap_type": "indirect", "least_direct_gap_eV": 0.84, "band_gap_with_spin_orbit_eV": null, "sizes_of_the_largest_moments_within_atomic_spheres_μB": {"Mn": 4.13}}, "structure": {"cell": {"a": 5.695, "c": 7.021}, "sites": [["Sr", "1a", 0, 0, 0], ["Sr", "2d", "1/3", "2/3", 0.3489], ["Mn", "1b", 0, 0, 0.5], ["Sb", "2d", "1/3", "2/3", 0.8303], ["O", "3e", 0.5, 0, 0], ["O", "6i", 0.1704, 0.8296, 0.6778]], "relaxed_in": "r²SCAN+U (U = 1.7 eV on Mn)", "starting_structure": "a calculated one from the Alexandria database"}, "ground_state": {"method": "r²SCAN+U", "program": "dft", "energy_above_hull_meV_per_atom": 26, "band_gap_eV": 0.0, "band_gap_with_spin_orbit_eV": 0.0, "magnetic_order": "antiferromagnetic"}, "notes_on_the_results": {"notes": ["The structure was relaxed as a metal's, since r²SCAN+U leaves it no gap.", "The remaining notes are on the crystal's structure and ground state.", "The crystal comes out as a metal with its U, which suits insulators: a U favours moments, and an order of charges or orbitals that would open a gap can be missed."]}, "run_times": {"this_property": ["HSE06 single point with band energies, 2 runs (30 atoms, 45 k-points, spin-polarised): 86 s (bands at 6 k-points) and 90 s (bands at 5 k-points) on 32 vCPUs (AMD EPYC).", "PBEsol+U single point, 2 runs (30 atoms, 9 k-points, spin-polarised): 12 to 14 s each on 4 vCPUs (AMD EPYC).", "PBEsol+U search for the lowest filling of the orbitals (30 atoms, 9 k-points, spin-polarised, light settings): 18 s on 4 vCPUs (AMD EPYC).", "HSE06 single point with band energies (30 atoms, 45 k-points, bands at 6 k-points, spin-polarised): 9.2 min on 32 vCPUs (AMD EPYC).", "Together these used 6.5 vCPU-hours."]}}